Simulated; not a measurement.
{"material": "amorphous Al₀.₇Hf₀.₃O₁N₀.₄₃ on 4H-SiC", "family": "amorphous insulators on GaN and silicon carbide", "design": {"channel": "4H-SiC", "host": "Al", "guest": "Hf", "share": 0.3, "nitrogen": 0.3}, "what": "one periodic stack of amorphous Al₀.₇Hf₀.₃O₁N₀.₄₃ and 4H-SiC(0001), with two interfaces", "formula": "Al33Hf14C120H24N23O55Si120", "method": "Quenched from the melt with the learned potential PET-MAD, and partly relaxed in r²SCAN with the channel's inner planes held. The barriers use this stack's line-up, HSE06 edges for the channel, and dielectric-dependent PBE0 edges for the vibrating glass. The channel is two mirrored halves, whose backs are capped with hydrogen and face each other across a gap.", "check_against_measurements": {"summary": "Barriers for holes were compared with 18 photoemission values from three groups, mostly of simple oxides on GaN. A change of insulator within one group's values was 0.63 eV off, against 1.03 eV for predicting no change, but among the metal oxides alone it was hardly better than predicting no change. Barriers for electrons failed the same check (1.6 eV off, no better than no change), and oxynitrides, the interface's own dipole and the other properties are unchecked.", "properties": {"barrier for holes": {"bar": "missed, with an error in a change of 0.63 eV, where 0.5 was allowed and predicting no change gives 1.03", "least_change_taken_as_resolved": "0.65 eV"}}, "failed": {"barrier for electrons": "an error in a change of 1.63 eV, against a bar of 0.50 and 1.60 for predicting no change"}}, "known_limit": "Against 12 measured cases on GaN and SiC, ten of this method's conduction edges were within about 0.8 eV, as often high as low. MgO's was about 3 eV too low, and that of an oxide of Al and Ti 1.5 eV too high. So a change in the barrier for electrons between insulators was no better than predicting none.", "caveats": ["By our own rule, a cell is partly crystallised if its cations' strongest Bragg peak is over half a perfect crystal's. Glassy ones have 0.15 to 0.4 of it, and some lie between.", "The hybrid's gaps of these glasses can miss those of real films by about 2 eV either way. Silica's is 9.9 eV against a measured 8.9 (Afanas'ev and Stesmans, 2000), and MgO's barriers on GaN are 2.3 eV for holes and 0.1 for electrons, against a measured 1.2 and 2.8 (Supardan and colleagues, 2019)."], "against_photoemission": "This very pair wasn't compared. In the check's Al₂Hf₂O₇ on 4H-SiC, the insulator's conduction edge over the channel's valence edge is 0.24 eV below one group's measured value, and the barrier for holes is 1.01 eV above one group's measured value. Nitrogen moves the valence edge, and this design may miss by another amount.", "quench_ps": 13.8, "partly_crystallised": false, "strongest_bragg_peak_of_the_cations": 0.241, "barriers_ev": {"electrons": 0.55, "holes": 1.369}, "r2scan_gap_at_one_k_point_ev": 2.72, "largest_force_left_ev_angstrom": 0.124, "structure_from_learned_potential": {"lattice_angstrom": [[9.228, 5.328, 0.0], [-9.228, 5.328, 0.0], [0.0, 0.0, 44.936]], "sites_fractional": [["Si", 0.9972, 0.5027, 0.6097], ["Si", 0.1717, 0.8409, 0.6093], ["Si", 0.9987, 0.9989, 0.6086], ["Si", 0.1647, 0.3337, 0.6098], ["Si", 0.3308, 0.6675, 0.612], ["Si", 0.338, 0.1728, 0.6117], ["Si", 0.4942, 0.4985, 0.6121], ["Si", 0.6667, 0.8334, 0.6112], ["Si", 0.5015, 0.0002, 0.6079], ["Si", 0.6661, 0.3335, 0.6101], ["Si", 0.8324, 0.6681, 0.6078], ["Si", 0.834, 0.1639, 0.6091], ["C", 0.1656, 0.6681, 0.5963], ["C", 0.3372, 0.0065, 0.5955], ["C", 0.1677, 0.1682, 0.5967], ["C", 0.3303, 0.5001, 0.5967], ["C", 0.4991, 0.8317, 0.5962], ["C", 0.5015, 0.3369, 0.5966], ["C", 0.6626, 0.6647, 0.5968], ["C", 0.8327, 0.9985, 0.5951], ["C", 0.6693, 0.1683, 0.5956], ["C", 0.8314, 0.4998, 0.5956], ["C", 0.0008, 0.8349, 0.5949], ["C", 0.9994, 0.3353, 0.5967], ["Si", 0.1667, 0.6668, 0.5542], ["Si", 0.3339, 0.0014, 0.5538], ["Si", 0.1674, 0.1671, 0.5541], ["Si", 0.3328, 0.5001, 0.5543], ["Si", 0.4996, 0.8325, 0.5541], ["Si", 0.5001, 0.3341, 0.5543], ["Si", 0.6652, 0.666, 0.5543], ["Si", 0.8327, 0.9992, 0.5536], ["Si", 0.6671, 0.1669, 0.5536], ["Si", 0.8329, 0.4997, 0.5536], ["Si", 0.0002, 0.8338, 0.5534], ["Si", 0.0003, 0.334, 0.5539], ["C", 0.1667, 0.5, 0.5399], ["C", 0.3333, 0.8333, 0.5399], ["C", 0.1667, 1.0, 0.5399], ["C", 0.3333, 0.3333, 0.5399], ["C", 0.5, 0.6667, 0.5399], ["C", 0.5, 0.1667, 0.5399], ["C", 0.6667, 0.5, 0.5399], ["C", 0.8333, 0.8333, 0.5399], ["C", 0.6667, 1.0, 0.5399], ["C", 0.8333, 0.3333, 0.5399], ["C", 0.0, 0.6667, 0.5399], ["C", 0.0, 0.1667, 0.5399], ["Si", 0.1667, 0.5, 0.4978], ["Si", 0.3333, 0.8333, 0.4978], ["Si", 0.1667, 1.0, 0.4978], ["Si", 0.3333, 0.3333, 0.4978], ["Si", 0.5, 0.6667, 0.4978], ["Si", 0.5, 0.1667, 0.4978], ["Si", 0.6667, 0.5, 0.4978], ["Si", 0.8333, 0.8333, 0.4978], ["Si", 0.6667, 1.0, 0.4978], ["Si", 0.8333, 0.3333, 0.4978], ["Si", 0.0, 0.6667, 0.4978], ["Si", 0.0, 0.1667, 0.4978], ["C", 0.1667, 0.6667, 0.4837], ["C", 0.3333, 0.0, 0.4837], ["C", 0.1667, 0.1667, 0.4837], ["C", 0.3333, 0.5, 0.4837], ["C", 0.5, 0.8333, 0.4837], ["C", 0.5, 0.3333, 0.4837], ["C", 0.6667, 0.6667, 0.4837], ["C", 0.8333, 0.0, 0.4837], ["C", 0.6667, 0.1667, 0.4837], ["C", 0.8333, 0.5, 0.4837], ["C", 0.0, 0.8333, 0.4837], ["C", 0.0, 0.3333, 0.4837], ["Si", 0.1667, 0.6667, 0.4417], ["Si", 0.3333, 0.0, 0.4417], ["Si", 0.1667, 0.1667, 0.4417], ["Si", 0.3333, 0.5, 0.4417], ["Si", 0.5, 0.8333, 0.4417], ["Si", 0.5, 0.3333, 0.4417], ["Si", 0.6667, 0.6667, 0.4417], ["Si", 0.8333, 0.0, 0.4417], ["Si", 0.6667, 0.1667, 0.4417], ["Si", 0.8333, 0.5, 0.4417], ["Si", 0.0, 0.8333, 0.4417], ["Si", 0.0, 0.3333, 0.4417], ["C", 1.0, 0.5, 0.4279], ["C", 0.1667, 0.8333, 0.4279], ["C", 0.0, 0.0, 0.4279], ["C", 0.1667, 0.3333, 0.4279], ["C", 0.3333, 0.6667, 0.4279], ["C", 0.3333, 0.1667, 0.4279], ["C", 0.5, 0.5, 0.4279], ["C", 0.6667, 0.8333, 0.4279], ["C", 0.5, 1.0, 0.4279], ["C", 0.6667, 0.3333, 0.4279], ["C", 0.8333, 0.6667, 0.4279], ["C", 0.8333, 0.1667, 0.4279], ["Si", 1.0, 0.5, 0.3857], ["Si", 0.1667, 0.8333, 0.3857], ["Si", 0.0, 0.0, 0.3857], ["Si", 0.1667, 0.3333, 0.3857], ["Si", 0.3333, 0.6667, 0.3857], ["Si", 0.3333, 0.1667, 0.3857], ["Si", 0.5, 0.5, 0.3857], ["Si", 0.6667, 0.8333, 0.3857], ["Si", 0.5, 1.0, 0.3857], ["Si", 0.6667, 0.3333, 0.3857], ["Si", 0.8333, 0.6667, 0.3857], ["Si", 0.8333, 0.1667, 0.3857], ["C", 0.1667, 0.6667, 0.3717], ["C", 0.3333, 0.0, 0.3717], ["C", 0.1667, 0.1667, 0.3717], ["C", 0.3333, 0.5, 0.3717], ["C", 0.5, 0.8333, 0.3717], ["C", 0.5, 0.3333, 0.3717], ["C", 0.6667, 0.6667, 0.3717], ["C", 0.8333, 0.0, 0.3717], ["C", 0.6667, 0.1667, 0.3717], ["C", 0.8333, 0.5, 0.3717], ["C", 0.0, 0.8333, 0.3717], ["C", 0.0, 0.3333, 0.3717], ["H", 0.1667, 0.6667, 0.3479], ["H", 0.3333, 0.0, 0.3479], ["H", 0.1667, 0.1667, 0.3479], ["H", 0.3333, 0.5, 0.3479], ["H", 0.5, 0.8333, 0.3479], ["H", 0.5, 0.3333, 0.3479], ["H", 0.6667, 0.6667, 0.3479], ["H", 0.8333, 0.0, 0.3479], ["H", 0.6667, 0.1667, 0.3479], ["H", 0.8333, 0.5, 0.3479], ["H", 0.0, 0.8333, 0.3479], ["H", 0.0, 0.3333, 0.3479], ["Si", 0.0045, 0.4954, 0.0022], ["Si", 0.1699, 0.829, 0.9981], ["Si", 0.0018, 0.0014, 0.0013], ["Si", 0.1703, 0.3313, 0.0016], ["Si", 0.3402, 0.6668, 0.0005], ["Si", 0.3322, 0.1654, 0.0026], ["Si", 0.5028, 0.5008, 0.9998], ["Si", 0.6693, 0.8325, 0.0006], ["Si", 0.497, 0.9986, 0.9998], ["Si", 0.6613, 0.33, 0.0003], ["Si", 0.8382, 0.6652, 0.9962], ["Si", 0.8353, 0.1711, 0.999], ["C", 0.1711, 0.6661, 0.0137], ["C", 0.3312, 0.9951, 0.0144], ["C", 0.1656, 0.1643, 0.0159], ["C", 0.3365, 0.5008, 0.0143], ["C", 0.5034, 0.8348, 0.0138], ["C", 0.5002, 0.3346, 0.015], ["C", 0.673, 0.667, 0.0133], ["C", 0.8338, 0.0015, 0.0133], ["C", 0.6652, 0.1651, 0.0133], ["C", 0.8343, 0.4982, 0.0125], ["C", 0.0028, 0.8311, 0.0117], ["C", 0.0021, 0.3305, 0.0152], ["Si", 0.168, 0.6671, 0.0561], ["Si", 0.3324, 0.9983, 0.0562], ["Si", 0.1661, 0.1661, 0.057], ["Si", 0.334, 0.5003, 0.0562], ["Si", 0.5006, 0.8338, 0.0561], ["Si", 0.5003, 0.334, 0.0564], ["Si", 0.6685, 0.6666, 0.0556], ["Si", 0.8333, 0.0006, 0.0559], ["Si", 0.6662, 0.1663, 0.0557], ["Si", 0.8328, 0.5, 0.0555], ["Si", 0.0005, 0.8325, 0.0552], ["Si", 0.0001, 0.3325, 0.0566], ["C", 0.1667, 0.5, 0.0699], ["C", 0.3333, 0.8333, 0.0699], ["C", 0.1667, 1.0, 0.0699], ["C", 0.3333, 0.3333, 0.0699], ["C", 0.5, 0.6667, 0.0699], ["C", 0.5, 0.1667, 0.0699], ["C", 0.6667, 0.5, 0.0699], ["C", 0.8333, 0.8333, 0.0699], ["C", 0.6667, 1.0, 0.0699], ["C", 0.8333, 0.3333, 0.0699], ["C", 0.0, 0.6667, 0.0699], ["C", 0.0, 0.1667, 0.0699], ["Si", 0.1667, 0.5, 0.1121], ["Si", 0.3333, 0.8333, 0.1121], ["Si", 0.1667, 1.0, 0.1121], ["Si", 0.3333, 0.3333, 0.1121], ["Si", 0.5, 0.6667, 0.1121], ["Si", 0.5, 0.1667, 0.1121], ["Si", 0.6667, 0.5, 0.1121], ["Si", 0.8333, 0.8333, 0.1121], ["Si", 0.6667, 1.0, 0.1121], ["Si", 0.8333, 0.3333, 0.1121], ["Si", 0.0, 0.6667, 0.1121], ["Si", 0.0, 0.1667, 0.1121], ["C", 0.1667, 0.6667, 0.1261], ["C", 0.3333, 0.0, 0.1261], ["C", 0.1667, 0.1667, 0.1261], ["C", 0.3333, 0.5, 0.1261], ["C", 0.5, 0.8333, 0.1261], ["C", 0.5, 0.3333, 0.1261], ["C", 0.6667, 0.6667, 0.1261], ["C", 0.8333, 0.0, 0.1261], ["C", 0.6667, 0.1667, 0.1261], ["C", 0.8333, 0.5, 0.1261], ["C", 0.0, 0.8333, 0.1261], ["C", 0.0, 0.3333, 0.1261], ["Si", 0.1667, 0.6667, 0.1681], ["Si", 0.3333, 0.0, 0.1681], ["Si", 0.1667, 0.1667, 0.1681], ["Si", 0.3333, 0.5, 0.1681], ["Si", 0.5, 0.8333, 0.1681], ["Si", 0.5, 0.3333, 0.1681], ["Si", 0.6667, 0.6667, 0.1681], ["Si", 0.8333, 0.0, 0.1681], ["Si", 0.6667, 0.1667, 0.1681], ["Si", 0.8333, 0.5, 0.1681], ["Si", 0.0, 0.8333, 0.1681], ["Si", 0.0, 0.3333, 0.1681], ["C", 1.0, 0.5, 0.182], ["C", 0.1667, 0.8333, 0.182], ["C", 0.0, 0.0, 0.182], ["C", 0.1667, 0.3333, 0.182], ["C", 0.3333, 0.6667, 0.182], ["C", 0.3333, 0.1667, 0.182], ["C", 0.5, 0.5, 0.182], ["C", 0.6667, 0.8333, 0.182], ["C", 0.5, 1.0, 0.182], ["C", 0.6667, 0.3333, 0.182], ["C", 0.8333, 0.6667, 0.182], ["C", 0.8333, 0.1667, 0.182], ["Si", 1.0, 0.5, 0.2241], ["Si", 0.1667, 0.8333, 0.2241], ["Si", 0.0, 0.0, 0.2241], ["Si", 0.1667, 0.3333, 0.2241], ["Si", 0.3333, 0.6667, 0.2241], ["Si", 0.3333, 0.1667, 0.2241], ["Si", 0.5, 0.5, 0.2241], ["Si", 0.6667, 0.8333, 0.2241], ["Si", 0.5, 1.0, 0.2241], ["Si", 0.6667, 0.3333, 0.2241], ["Si", 0.8333, 0.6667, 0.2241], ["Si", 0.8333, 0.1667, 0.2241], ["C", 0.1667, 0.6667, 0.2382], ["C", 0.3333, 0.0, 0.2382], ["C", 0.1667, 0.1667, 0.2382], ["C", 0.3333, 0.5, 0.2382], ["C", 0.5, 0.8333, 0.2382], ["C", 0.5, 0.3333, 0.2382], ["C", 0.6667, 0.6667, 0.2382], ["C", 0.8333, 0.0, 0.2382], ["C", 0.6667, 0.1667, 0.2382], ["C", 0.8333, 0.5, 0.2382], ["C", 0.0, 0.8333, 0.2382], ["C", 0.0, 0.3333, 0.2382], ["H", 0.1667, 0.6667, 0.262], ["H", 0.3333, 0.0, 0.262], ["H", 0.1667, 0.1667, 0.262], ["H", 0.3333, 0.5, 0.262], ["H", 0.5, 0.8333, 0.262], ["H", 0.5, 0.3333, 0.262], ["H", 0.6667, 0.6667, 0.262], ["H", 0.8333, 0.0, 0.262], ["H", 0.6667, 0.1667, 0.262], ["H", 0.8333, 0.5, 0.262], ["H", 0.0, 0.8333, 0.262], ["H", 0.0, 0.3333, 0.262], ["N", 0.177, 0.8517, 0.6468], ["O", 0.9785, 0.8185, 0.6882], ["N", 0.3218, 0.1289, 0.9101], ["O", 0.0205, 0.9742, 0.9086], ["N", 0.7997, 0.4963, 0.7013], ["Hf", 0.6119, 0.81, 0.85], ["Hf", 0.5019, 0.2494, 0.8839], ["Al", 0.4638, 0.1427, 0.9436], ["O", 0.2035, 0.4446, 0.8573], ["O", 0.5318, 0.4964, 0.748], ["O", 0.7459, 0.6137, 0.8033], ["N", 0.4449, 0.8694, 0.9079], ["Al", 0.5294, 0.5373, 0.8918], ["Al", 0.0209, 0.6225, 0.9397], ["N", 0.3001, 0.5811, 0.771], ["O", 0.1744, 0.3211, 0.9659], ["O", 0.5711, 0.2532, 0.7736], ["Al", 0.1255, 0.5622, 0.7804], ["O", 0.8356, 0.9408, 0.8545], ["O", 0.3465, 0.0079, 0.6899], ["O", 0.6963, 0.0834, 0.739], ["O", 0.0283, 0.4035, 0.8026], ["Al", 0.9937, 0.1404, 0.6683], ["O", 0.4742, 0.9951, 0.963], ["Hf", 0.9831, 0.9848, 0.8247], ["O", 0.9791, 0.1918, 0.7492], ["N", 0.3341, 0.4985, 0.6994], ["N", 0.3284, 0.1622, 0.9656], ["O", 0.2122, 0.8777, 0.8696], ["O", 0.7922, 0.0172, 0.9146], ["Al", 0.4977, 0.6797, 0.6736], ["Al", 0.9511, 0.227, 0.7867], ["Al", 0.9452, 0.3385, 0.9387], ["N", 0.8219, 0.6999, 0.7449], ["Al", 0.6855, 0.5647, 0.7189], ["O", 0.9829, 0.5085, 0.6473], ["N", 0.0184, 0.5715, 0.8576], ["Al", 0.7997, 0.3555, 0.6774], ["Hf", 0.2644, 0.3144, 0.8368], ["O", 0.8397, 0.0369, 0.6936], ["Al", 0.6652, 0.996, 0.6701], ["O", 0.4712, 0.0911, 0.8538], ["Al", 0.6179, 0.1242, 0.7691], ["O", 0.8423, 0.1941, 0.9632], ["Al", 0.503, 0.6539, 0.9425], ["N", 0.1532, 0.1527, 0.6938], ["Al", 0.8589, 0.1751, 0.7184], ["O", 0.6075, 0.6171, 0.8564], ["O", 0.017, 0.4901, 0.9658], ["Hf", 0.949, 0.1389, 0.8836], ["Al", 0.1756, 0.012, 0.8848], ["O", 0.653, 0.669, 0.6925], ["Al", 0.8077, 0.7919, 0.6699], ["O", 0.2901, 0.2323, 0.7586], ["Al", 0.6264, 0.0195, 0.908], ["Hf", 0.9727, 0.7488, 0.7796], ["O", 0.0731, 0.1896, 0.8069], ["Al", 0.8594, 0.4436, 0.8771], ["O", 0.6657, 0.8215, 0.9635], ["O", 0.638, 0.3217, 0.9635], ["O", 0.1939, 0.7169, 0.8071], ["O", 0.9967, 0.9995, 0.6458], ["Al", 0.3124, 0.3318, 0.6714], ["Hf", 0.6914, 0.1859, 0.8392], ["O", 0.0356, 0.8314, 0.8236], ["O", 0.1712, 0.7965, 0.9602], ["Al", 0.4657, 0.334, 0.7721], ["Al", 0.1928, 0.0143, 0.6714], ["N", 0.689, 0.3754, 0.8525], ["Al", 0.1203, 0.7432, 0.8413], ["O", 0.4666, 0.4904, 0.6487], ["O", 0.6457, 0.0131, 0.8671], ["N", 0.6725, 0.8349, 0.6493], ["O", 0.4068, 0.79, 0.8442], ["O", 0.4552, 0.3848, 0.8107], ["Al", 0.0141, 0.6962, 0.6625], ["N", 0.6058, 0.8037, 0.8075], ["O", 0.1744, 0.6312, 0.9187], ["Hf", 0.1643, 0.5126, 0.6794], ["O", 0.5108, 0.0061, 0.6447], ["Al", 0.3971, 0.5596, 0.7387], ["O", 0.9983, 0.0053, 0.964], ["N", 0.0669, 0.3047, 0.9127], ["N", 0.4998, 0.8515, 0.6929], ["O", 0.8429, 0.153, 0.6456], ["Hf", 0.8329, 0.8536, 0.9338], ["Al", 0.5446, 0.9011, 0.7312], ["Hf", 0.1787, 0.1679, 0.9399], ["O", 0.7588, 0.1618, 0.7971], ["O", 0.6637, 0.322, 0.6468], ["N", 0.3485, 0.1852, 0.6504], ["O", 0.4109, 0.3682, 0.8692], ["Al", 0.6319, 0.4945, 0.8309], ["O", 0.5976, 0.4367, 0.9106], ["Al", 0.7275, 0.4717, 0.9381], ["O", 0.6654, 0.1681, 0.6867], ["Hf", 0.6913, 0.7289, 0.7742], ["Hf", 0.4076, 0.7708, 0.795], ["N", 0.3263, 0.6653, 0.65], ["Hf", 0.9774, 0.6621, 0.7208], ["Al", 0.0411, 0.4318, 0.8417], ["O", 0.3681, 0.6843, 0.9632], ["O", 0.152, 0.3211, 0.6485], ["N", 0.8735, 0.4548, 0.9185], ["Al", 0.325, 0.8329, 0.6748], ["O", 0.5093, 0.5182, 0.9639], ["N", 0.1334, 0.1223, 0.8584], ["Al", 0.3208, 0.7911, 0.9384], ["O", 0.9538, 0.3317, 0.6946], ["O", 0.4703, 0.9391, 0.7664], ["Al", 0.204, 0.4934, 0.9003], ["O", 0.846, 0.6766, 0.6444], ["Hf", 0.1172, 0.0985, 0.7386], ["Al", 0.3975, 0.9088, 0.871], ["O", 0.6489, 0.7071, 0.9134], ["N", 0.0016, 0.5944, 0.7609], ["O", 0.884, 0.9105, 0.7854], ["N", 0.8872, 0.2707, 0.8604], ["N", 0.1453, 0.6805, 0.694], ["O", 0.5513, 0.7494, 0.7456], ["N", 0.8516, 0.6625, 0.9557], ["Al", 0.4991, 0.1447, 0.6674], ["O", 0.1034, 0.9117, 0.7515], ["O", 0.3847, 0.5469, 0.9106], ["O", 0.6011, 0.1726, 0.9139]]}, "structure_after_r2scan": {"lattice_angstrom": [[9.228, 5.328, 0.0], [-9.228, 5.328, 0.0], [0.0, 0.0, 44.936]], "sites_fractional": [["Si", 0.9969, 0.5029, 0.6094], ["Si", 0.1713, 0.8408, 0.6092], ["Si", 0.9989, 0.9992, 0.6085], ["Si", 0.1639, 0.3333, 0.6097], ["Si", 0.3302, 0.6675, 0.6118], ["Si", 0.3378, 0.1728, 0.6115], ["Si", 0.4936, 0.4985, 0.6118], ["Si", 0.6666, 0.8333, 0.6112], ["Si", 0.5009, 0.9999, 0.6077], ["Si", 0.666, 0.3334, 0.6098], ["Si", 0.8317, 0.6675, 0.6077], ["Si", 0.8333, 0.1635, 0.6091], ["C", 0.1654, 0.6684, 0.5962], ["C", 0.3368, 0.0061, 0.5954], ["C", 0.1675, 0.1683, 0.5965], ["C", 0.3298, 0.4999, 0.5966], ["C", 0.4991, 0.8319, 0.5962], ["C", 0.5013, 0.337, 0.5965], ["C", 0.6624, 0.6646, 0.5967], ["C", 0.8326, 0.9984, 0.5951], ["C", 0.6686, 0.1679, 0.5956], ["C", 0.8311, 0.4997, 0.5955], ["C", 0.0003, 0.8347, 0.5949], ["C", 0.9987, 0.335, 0.5967], ["Si", 0.1667, 0.6669, 0.5542], ["Si", 0.3339, 0.0014, 0.5538], ["Si", 0.1673, 0.1671, 0.5541], ["Si", 0.3326, 0.5, 0.5544], ["Si", 0.4997, 0.8324, 0.5542], ["Si", 0.5001, 0.3341, 0.5543], ["Si", 0.6651, 0.6659, 0.5543], ["Si", 0.8326, 0.9991, 0.5536], ["Si", 0.6671, 0.1668, 0.5537], ["Si", 0.8327, 0.4996, 0.5536], ["Si", 0.0002, 0.8338, 0.5534], ["Si", 0.0001, 0.3339, 0.554], ["C", 0.1667, 0.5, 0.5399], ["C", 0.3333, 0.8333, 0.5399], ["C", 0.1667, 1.0, 0.5399], ["C", 0.3333, 0.3333, 0.5399], ["C", 0.5, 0.6667, 0.5399], ["C", 0.5, 0.1667, 0.5399], ["C", 0.6667, 0.5, 0.5399], ["C", 0.8333, 0.8333, 0.5399], ["C", 0.6667, 1.0, 0.5399], ["C", 0.8333, 0.3333, 0.5399], ["C", 0.0, 0.6667, 0.5399], ["C", 0.0, 0.1667, 0.5399], ["Si", 0.1667, 0.5, 0.4978], ["Si", 0.3333, 0.8333, 0.4978], ["Si", 0.1667, 1.0, 0.4978], ["Si", 0.3333, 0.3333, 0.4978], ["Si", 0.5, 0.6667, 0.4978], ["Si", 0.5, 0.1667, 0.4978], ["Si", 0.6667, 0.5, 0.4978], ["Si", 0.8333, 0.8333, 0.4978], ["Si", 0.6667, 1.0, 0.4978], ["Si", 0.8333, 0.3333, 0.4978], ["Si", 0.0, 0.6667, 0.4978], ["Si", 0.0, 0.1667, 0.4978], ["C", 0.1667, 0.6667, 0.4837], ["C", 0.3333, 0.0, 0.4837], ["C", 0.1667, 0.1667, 0.4837], ["C", 0.3333, 0.5, 0.4837], ["C", 0.5, 0.8333, 0.4837], ["C", 0.5, 0.3333, 0.4837], ["C", 0.6667, 0.6667, 0.4837], ["C", 0.8333, 0.0, 0.4837], ["C", 0.6667, 0.1667, 0.4837], ["C", 0.8333, 0.5, 0.4837], ["C", 0.0, 0.8333, 0.4837], ["C", 0.0, 0.3333, 0.4837], ["Si", 0.1667, 0.6667, 0.4417], ["Si", 0.3333, 0.0, 0.4417], ["Si", 0.1667, 0.1667, 0.4417], ["Si", 0.3333, 0.5, 0.4417], ["Si", 0.5, 0.8333, 0.4417], ["Si", 0.5, 0.3333, 0.4417], ["Si", 0.6667, 0.6667, 0.4417], ["Si", 0.8333, 0.0, 0.4417], ["Si", 0.6667, 0.1667, 0.4417], ["Si", 0.8333, 0.5, 0.4417], ["Si", 0.0, 0.8333, 0.4417], ["Si", 0.0, 0.3333, 0.4417], ["C", 1.0, 0.5, 0.4279], ["C", 0.1667, 0.8333, 0.4279], ["C", 0.0, 0.0, 0.4279], ["C", 0.1667, 0.3333, 0.4279], ["C", 0.3333, 0.6667, 0.4279], ["C", 0.3333, 0.1667, 0.4279], ["C", 0.5, 0.5, 0.4279], ["C", 0.6667, 0.8333, 0.4279], ["C", 0.5, 1.0, 0.4279], ["C", 0.6667, 0.3333, 0.4279], ["C", 0.8333, 0.6667, 0.4279], ["C", 0.8333, 0.1667, 0.4279], ["Si", 1.0, 0.5, 0.3857], ["Si", 0.1667, 0.8333, 0.3857], ["Si", 0.0, 0.0, 0.3857], ["Si", 0.1667, 0.3333, 0.3857], ["Si", 0.3333, 0.6667, 0.3857], ["Si", 0.3333, 0.1667, 0.3857], ["Si", 0.5, 0.5, 0.3857], ["Si", 0.6667, 0.8333, 0.3857], ["Si", 0.5, 1.0, 0.3857], ["Si", 0.6667, 0.3333, 0.3857], ["Si", 0.8333, 0.6667, 0.3857], ["Si", 0.8333, 0.1667, 0.3857], ["C", 0.1667, 0.6667, 0.3717], ["C", 0.3333, 0.0, 0.3717], ["C", 0.1667, 0.1667, 0.3717], ["C", 0.3333, 0.5, 0.3717], ["C", 0.5, 0.8333, 0.3717], ["C", 0.5, 0.3333, 0.3717], ["C", 0.6667, 0.6667, 0.3717], ["C", 0.8333, 0.0, 0.3717], ["C", 0.6667, 0.1667, 0.3717], ["C", 0.8333, 0.5, 0.3717], ["C", 0.0, 0.8333, 0.3717], ["C", 0.0, 0.3333, 0.3717], ["H", 0.1667, 0.6667, 0.3479], ["H", 0.3333, 0.0, 0.3479], ["H", 0.1667, 0.1667, 0.3479], ["H", 0.3333, 0.5, 0.3479], ["H", 0.5, 0.8333, 0.3479], ["H", 0.5, 0.3333, 0.3479], ["H", 0.6667, 0.6667, 0.3479], ["H", 0.8333, 0.0, 0.3479], ["H", 0.6667, 0.1667, 0.3479], ["H", 0.8333, 0.5, 0.3479], ["H", 0.0, 0.8333, 0.3479], ["H", 0.0, 0.3333, 0.3479], ["Si", 0.0033, 0.4949, 0.002], ["Si", 0.1689, 0.8288, 0.9982], ["Si", 0.0001, 0.0004, 0.0013], ["Si", 0.1688, 0.3307, 0.0013], ["Si", 0.3387, 0.6663, 0.0004], ["Si", 0.3309, 0.165, 0.0021], ["Si", 0.5015, 0.5002, 0.9999], ["Si", 0.6677, 0.8317, 0.0007], ["Si", 0.4962, 0.9984, 0.9997], ["Si", 0.6604, 0.3294, 0.0003], ["Si", 0.8368, 0.6642, 0.9961], ["Si", 0.834, 0.1709, 0.9991], ["C", 0.1699, 0.6655, 0.0137], ["C", 0.3306, 0.9952, 0.0143], ["C", 0.1644, 0.1638, 0.0158], ["C", 0.335, 0.5, 0.0142], ["C", 0.502, 0.8344, 0.0138], ["C", 0.4992, 0.3339, 0.0149], ["C", 0.6716, 0.6663, 0.0134], ["C", 0.8326, 0.0011, 0.0132], ["C", 0.6642, 0.1646, 0.0133], ["C", 0.8335, 0.4974, 0.0125], ["C", 0.0018, 0.8309, 0.0117], ["C", 0.0014, 0.3304, 0.0151], ["Si", 0.1679, 0.6669, 0.056], ["Si", 0.3322, 0.9983, 0.056], ["Si", 0.166, 0.166, 0.0568], ["Si", 0.3336, 0.5001, 0.0561], ["Si", 0.5004, 0.8338, 0.056], ["Si", 0.5, 0.3339, 0.0563], ["Si", 0.6683, 0.6664, 0.0555], ["Si", 0.833, 0.0005, 0.0558], ["Si", 0.6659, 0.166, 0.0557], ["Si", 0.8325, 0.4997, 0.0554], ["Si", 0.0004, 0.8324, 0.0552], ["Si", 0.0, 0.3324, 0.0565], ["C", 0.1667, 0.5, 0.0699], ["C", 0.3333, 0.8333, 0.0699], ["C", 0.1667, 1.0, 0.0699], ["C", 0.3333, 0.3333, 0.0699], ["C", 0.5, 0.6667, 0.0699], ["C", 0.5, 0.1667, 0.0699], ["C", 0.6667, 0.5, 0.0699], ["C", 0.8333, 0.8333, 0.0699], ["C", 0.6667, 1.0, 0.0699], ["C", 0.8333, 0.3333, 0.0699], ["C", 0.0, 0.6667, 0.0699], ["C", 0.0, 0.1667, 0.0699], ["Si", 0.1667, 0.5, 0.1121], ["Si", 0.3333, 0.8333, 0.1121], ["Si", 0.1667, 1.0, 0.1121], ["Si", 0.3333, 0.3333, 0.1121], ["Si", 0.5, 0.6667, 0.1121], ["Si", 0.5, 0.1667, 0.1121], ["Si", 0.6667, 0.5, 0.1121], ["Si", 0.8333, 0.8333, 0.1121], ["Si", 0.6667, 1.0, 0.1121], ["Si", 0.8333, 0.3333, 0.1121], ["Si", 0.0, 0.6667, 0.1121], ["Si", 0.0, 0.1667, 0.1121], ["C", 0.1667, 0.6667, 0.1261], ["C", 0.3333, 0.0, 0.1261], ["C", 0.1667, 0.1667, 0.1261], ["C", 0.3333, 0.5, 0.1261], ["C", 0.5, 0.8333, 0.1261], ["C", 0.5, 0.3333, 0.1261], ["C", 0.6667, 0.6667, 0.1261], ["C", 0.8333, 0.0, 0.1261], ["C", 0.6667, 0.1667, 0.1261], ["C", 0.8333, 0.5, 0.1261], ["C", 0.0, 0.8333, 0.1261], ["C", 0.0, 0.3333, 0.1261], ["Si", 0.1667, 0.6667, 0.1681], ["Si", 0.3333, 0.0, 0.1681], ["Si", 0.1667, 0.1667, 0.1681], ["Si", 0.3333, 0.5, 0.1681], ["Si", 0.5, 0.8333, 0.1681], ["Si", 0.5, 0.3333, 0.1681], ["Si", 0.6667, 0.6667, 0.1681], ["Si", 0.8333, 0.0, 0.1681], ["Si", 0.6667, 0.1667, 0.1681], ["Si", 0.8333, 0.5, 0.1681], ["Si", 0.0, 0.8333, 0.1681], ["Si", 0.0, 0.3333, 0.1681], ["C", 1.0, 0.5, 0.182], ["C", 0.1667, 0.8333, 0.182], ["C", 0.0, 0.0, 0.182], ["C", 0.1667, 0.3333, 0.182], ["C", 0.3333, 0.6667, 0.182], ["C", 0.3333, 0.1667, 0.182], ["C", 0.5, 0.5, 0.182], ["C", 0.6667, 0.8333, 0.182], ["C", 0.5, 1.0, 0.182], ["C", 0.6667, 0.3333, 0.182], ["C", 0.8333, 0.6667, 0.182], ["C", 0.8333, 0.1667, 0.182], ["Si", 1.0, 0.5, 0.2241], ["Si", 0.1667, 0.8333, 0.2241], ["Si", 0.0, 0.0, 0.2241], ["Si", 0.1667, 0.3333, 0.2241], ["Si", 0.3333, 0.6667, 0.2241], ["Si", 0.3333, 0.1667, 0.2241], ["Si", 0.5, 0.5, 0.2241], ["Si", 0.6667, 0.8333, 0.2241], ["Si", 0.5, 1.0, 0.2241], ["Si", 0.6667, 0.3333, 0.2241], ["Si", 0.8333, 0.6667, 0.2241], ["Si", 0.8333, 0.1667, 0.2241], ["C", 0.1667, 0.6667, 0.2382], ["C", 0.3333, 0.0, 0.2382], ["C", 0.1667, 0.1667, 0.2382], ["C", 0.3333, 0.5, 0.2382], ["C", 0.5, 0.8333, 0.2382], ["C", 0.5, 0.3333, 0.2382], ["C", 0.6667, 0.6667, 0.2382], ["C", 0.8333, 0.0, 0.2382], ["C", 0.6667, 0.1667, 0.2382], ["C", 0.8333, 0.5, 0.2382], ["C", 0.0, 0.8333, 0.2382], ["C", 0.0, 0.3333, 0.2382], ["H", 0.1667, 0.6667, 0.262], ["H", 0.3333, 0.0, 0.262], ["H", 0.1667, 0.1667, 0.262], ["H", 0.3333, 0.5, 0.262], ["H", 0.5, 0.8333, 0.262], ["H", 0.5, 0.3333, 0.262], ["H", 0.6667, 0.6667, 0.262], ["H", 0.8333, 0.0, 0.262], ["H", 0.6667, 0.1667, 0.262], ["H", 0.8333, 0.5, 0.262], ["H", 0.0, 0.8333, 0.262], ["H", 0.0, 0.3333, 0.262], ["N", 0.177, 0.8533, 0.6468], ["O", 0.9709, 0.8128, 0.6882], ["N", 0.3176, 0.1275, 0.9096], ["O", 0.0159, 0.97, 0.9085], ["N", 0.7894, 0.4896, 0.7021], ["Hf", 0.6121, 0.8137, 0.851], ["Hf", 0.498, 0.2502, 0.8837], ["Al", 0.4599, 0.1407, 0.9434], ["O", 0.2017, 0.4529, 0.8574], ["O", 0.5296, 0.4959, 0.7483], ["O", 0.7474, 0.6189, 0.8036], ["N", 0.4427, 0.8708, 0.9075], ["Al", 0.5262, 0.5367, 0.8919], ["Al", 0.0188, 0.6221, 0.9396], ["N", 0.2998, 0.5825, 0.7712], ["O", 0.1717, 0.3187, 0.9656], ["O", 0.5658, 0.2519, 0.7753], ["Al", 0.1264, 0.5663, 0.7807], ["O", 0.8364, 0.9395, 0.854], ["O", 0.3462, 0.0088, 0.6896], ["O", 0.6935, 0.0862, 0.7389], ["O", 0.0253, 0.4081, 0.8026], ["Al", 0.9923, 0.1387, 0.6681], ["O", 0.4723, 0.9945, 0.9629], ["Hf", 0.9835, 0.9909, 0.8238], ["O", 0.9776, 0.1982, 0.7489], ["N", 0.3327, 0.4985, 0.6994], ["N", 0.3247, 0.1599, 0.9652], ["O", 0.2072, 0.8801, 0.8692], ["O", 0.7887, 0.0163, 0.9155], ["Al", 0.4941, 0.6765, 0.6735], ["Al", 0.9507, 0.2325, 0.7866], ["Al", 0.9421, 0.338, 0.9386], ["N", 0.8215, 0.7026, 0.7447], ["Al", 0.6811, 0.5644, 0.7196], ["O", 0.984, 0.5108, 0.6469], ["N", 0.0089, 0.5774, 0.8567], ["Al", 0.7945, 0.354, 0.6776], ["Hf", 0.2608, 0.3206, 0.8371], ["O", 0.8393, 0.039, 0.6939], ["Al", 0.6644, 0.995, 0.6701], ["O", 0.4728, 0.0896, 0.8548], ["Al", 0.6158, 0.1257, 0.7693], ["O", 0.8399, 0.1948, 0.9633], ["Al", 0.5018, 0.6528, 0.9428], ["N", 0.1534, 0.1542, 0.6937], ["Al", 0.8558, 0.1771, 0.7183], ["O", 0.6052, 0.6185, 0.8567], ["O", 0.0158, 0.4902, 0.9656], ["Hf", 0.9371, 0.1379, 0.8829], ["Al", 0.1701, 0.0143, 0.8843], ["O", 0.6477, 0.6649, 0.6927], ["Al", 0.8013, 0.7842, 0.6699], ["O", 0.2874, 0.2357, 0.7589], ["Al", 0.6243, 0.0216, 0.9083], ["Hf", 0.9737, 0.7535, 0.7789], ["O", 0.0735, 0.197, 0.8067], ["Al", 0.8553, 0.4454, 0.8769], ["O", 0.6639, 0.8197, 0.9636], ["O", 0.6358, 0.3212, 0.9636], ["O", 0.1951, 0.7176, 0.8078], ["O", 0.9998, 0.0013, 0.6456], ["Al", 0.3119, 0.3323, 0.6712], ["Hf", 0.6906, 0.1899, 0.839], ["O", 0.0419, 0.8429, 0.822], ["O", 0.17, 0.7958, 0.9603], ["Al", 0.4626, 0.3354, 0.7728], ["Al", 0.1932, 0.0165, 0.6711], ["N", 0.684, 0.3763, 0.8524], ["Al", 0.1159, 0.7478, 0.8406], ["O", 0.4646, 0.4908, 0.6484], ["O", 0.6625, 0.025, 0.8679], ["N", 0.6716, 0.8334, 0.6495], ["O", 0.4109, 0.7985, 0.8443], ["O", 0.453, 0.39, 0.811], ["Al", 0.0143, 0.6982, 0.6622], ["N", 0.6052, 0.8043, 0.8083], ["O", 0.1725, 0.6319, 0.9184], ["Hf", 0.1624, 0.5125, 0.6791], ["O", 0.5089, 0.0049, 0.6446], ["Al", 0.3965, 0.5607, 0.7388], ["O", 0.995, 0.0032, 0.9641], ["N", 0.0605, 0.3033, 0.9122], ["N", 0.4981, 0.8506, 0.693], ["O", 0.8405, 0.1504, 0.6456], ["Hf", 0.8306, 0.8539, 0.9338], ["Al", 0.542, 0.9025, 0.7313], ["Hf", 0.174, 0.1648, 0.9399], ["O", 0.7585, 0.1644, 0.7971], ["O", 0.6636, 0.3213, 0.6466], ["N", 0.3482, 0.1853, 0.6502], ["O", 0.4057, 0.3689, 0.8695], ["Al", 0.6312, 0.4983, 0.8309], ["O", 0.596, 0.437, 0.9104], ["Al", 0.7251, 0.4704, 0.9381], ["O", 0.663, 0.1664, 0.6865], ["Hf", 0.6925, 0.7338, 0.7743], ["Hf", 0.4081, 0.7721, 0.7952], ["N", 0.3251, 0.6661, 0.6499], ["Hf", 0.9715, 0.6555, 0.7205], ["Al", 0.0397, 0.4415, 0.8415], ["O", 0.3665, 0.6838, 0.9631], ["O", 0.1505, 0.3207, 0.6484], ["N", 0.8715, 0.455, 0.9183], ["Al", 0.3242, 0.8337, 0.6744], ["O", 0.5075, 0.5169, 0.964], ["N", 0.1299, 0.1274, 0.8583], ["Al", 0.3191, 0.7902, 0.9382], ["O", 0.9504, 0.3342, 0.6945], ["O", 0.4694, 0.9406, 0.7667], ["Al", 0.2009, 0.4921, 0.9005], ["O", 0.8444, 0.6745, 0.6443], ["Hf", 0.1149, 0.1025, 0.7388], ["Al", 0.3883, 0.9069, 0.8714], ["O", 0.6467, 0.7066, 0.9135], ["N", 0.0039, 0.5994, 0.7609], ["O", 0.8842, 0.9192, 0.7842], ["N", 0.8873, 0.2792, 0.8599], ["N", 0.1405, 0.6788, 0.6935], ["O", 0.5498, 0.7514, 0.7461], ["N", 0.8495, 0.6601, 0.9559], ["Al", 0.4979, 0.1442, 0.6671], ["O", 0.1034, 0.9181, 0.7513], ["O", 0.382, 0.5463, 0.9109], ["O", 0.5972, 0.1735, 0.914]]}, "definitions": "The barrier for holes is the channel's valence edge less the insulator's, and that for electrons is the insulator's conduction edge less the channel's. By our own rule, the glass's valence edge passes over one filled level for every 20 anions, which in oxides usually puts it 0.2 to 0.7 eV under the highest, and with nitrogen can put it further. Its conduction edge passes over up to as many empty levels that are spread over fewer than ten atoms.", "run_times": ["r²SCAN and HSE06 on the channel's crystal (8 atoms): 8 s on 16 vCPUs (Intel Xeon).", "melt, quench and vibrations of the glass with PET-MAD, 6 runs (122 atoms): 1,788 to 2,610 s each on 4 vCPUs (AMD EPYC, Intel Xeon).", "r²SCAN relaxation of the glass in the DFT code, 6 runs (122 atoms): 153 to 693 s each on 16 vCPUs (AMD EPYC).", "levels of the glass in the DFT code, once with HSE06 and twice with dielectric-dependent PBE0, 6 runs (122 atoms): 315 to 506 s each on 16 vCPUs (AMD EPYC).", "melt and quench of the insulator on the channel with PET-MAD, 10 runs (293 atoms): 1,330 to 4,044 s each on 16 vCPUs (AMD EPYC).", "r²SCAN relaxation of the stack in the DFT code, 10 runs (389 atoms): 214 to 770 s each on 16 vCPUs (AMD EPYC, Intel Xeon)."]}